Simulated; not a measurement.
{"film": "amorphous InGaZnO₄", "defect": "one H in an oxygen vacancy", "method": "Plane-wave PAW DFT in VASP 6.6.1, with the potentials In_d, Ga_d_GW, Zn, O and H, at 450 eV, in a periodic amorphous cell of about 72 metal atoms, made self-consistent at the one k-point (¼, ¼, ¼). Each run begins with a rough one in PBEsol, which in a charged cell gives a BRMIX warning, as it starts from neutral atoms. Every run is a single point at a structure that r²SCAN relaxed in our DFT code, in a cell that a learned potential had quenched. A defect's structure is a minimum from a search about one site. It needn't be the lowest there, nor its charge the stable one. The cell has one defect for about 100 O, and a uniform background cancels any charge. Its O are matched to the perfect film's by the least movement, which also names any vacant site, and a distance from the defect is from the nearest of that site and its H. r²SCAN and LAK are meta-GGAs, and HSE06 is a screened hybrid. A quadrupole coupling, as NMR sees it, is C_Q = eQV_zz/h, where V_zz is the largest principal value in size of the electric field gradient at the nucleus, with the atoms at rest and no spin. η is that tensor's asymmetry, from 0 to 1, and near 1 the sign of C_Q means little. Q is 2.85783 for ²H, −25.58 for ¹⁷O, 772 for ¹¹⁵In, 107 for ⁷¹Ga and 122 for ⁶⁷Zn, in mb (Pyykkö, Mol. Phys. 116, 1328, 2018), the last good to 8%. The cores are frozen, so their polarisation is left out. The atoms described are any H, any hydroxyl's O, the nearest metal to any H on metal and, where electrons are trapped, the nearby metal or pair of metals whose spheres gain most s electrons in r²SCAN. Beside an H, those must also match the metals that hold the electrons in our DFT code. If that leaves no O or no metal, the most changed one is added, which is that within 4 Å whose 1s level the defect moves most, up or down. In, Ga and Zn count as bonded to O within 2.65, 2.35 and 2.5 Å, and to H within 2.45, 2.2 and 2.25, and H to O within 1.3.", "film's_making": "The film is modelled by 8 cubic, periodic and stoichiometric cells of 168 atoms, with no surface and no hydrogen of their own. A learned potential cooled each from a melt, at 10 K/ps from 1,900 to 700 K, at no pressure. r²SCAN relaxed the cells to zero pressure, though a cube keeps a shear stress of about 1 GPa, and aged them: it put a vacancy (neutral, and +2) or a proton at each O, or a hydride beside each metal atom, relaxed, undid that and relaxed again, and kept any form that was over 0.04 eV lower with no O–O or metal–metal bond. A wider search can still find lower ones. A sputtered or ALD film isn't made so, and its structure may differ.", "known_errors": "Against PySCF's r²SCAN with all electrons in 11 small molecules, the gradients at In, Ga and Zn were on average 10 to 12% too small with the usual potentials, and 2 to 4% with semicore ones, which free the next s and p shells. With either they were about 4% too small at O, and 3% too large at H. In four cells of amorphous InGaZnO₄, semicore potentials raised In's by 10%, Ga's by 9% and Zn's by 4%. No value here is corrected for that. In five defects' cells with the usual potentials, a cutoff of 600 eV or four k-points moved an element's in r²SCAN by under 1% on average. No larger cell was tried, and no second code has repeated a film.", "lab_check": "Against seven measured couplings of Zn, Ga and O in crystalline oxides and hydroxides, r²SCAN's median miss was 20%, which misses our bar of 15%, LAK's 20% and HSE06's 18%. r²SCAN's were 20 to 26% too small at three Ga, 43% at the one Zn, and up to 17% too large at three O. With semicore potentials, which we tried afterwards, its median miss was 18%. We found none at In or H, or in a film.", "series": "Quadrupole couplings: single H atoms in oxygen vacancies in amorphous InGaZnO₄", "cell": {"name": "cell 4, site 162", "atoms_with_no_defect": "In24 Ga24 Zn24 O96", "side_Å": 12.96, "film's_density_g/cm³": 5.84}, "charge": "−1", "hydrogen_is": "H on metal", "metals_about_the_vacant_site_in_the_perfect_film": "InGaZn", "atoms_within_4_Å_of_the_defect_or_described_below,_by_their_numbers_in_this_cell,_xyz_in_Å": "the vacant site: -0.40 1.90 -1.80; H 167: 0.00 0.00 0.00; In 5: -1.54 2.81 -2.21; Ga 26: -0.87 0.47 -1.29; Zn 56: 0.64 -1.55 0.50; O 112: 2.03 0.87 -0.14; O 148: -1.32 -1.41 1.54; O 79: -2.55 0.11 -0.38; Ga 27: 1.94 2.56 -0.92; O 95: 2.22 1.60 -2.54; O 128: 1.74 -1.70 -1.30; O 86: -0.99 -1.06 -2.39; O 114: 1.21 4.19 -1.54; In 6: 0.57 1.66 2.20; O 163: -1.59 4.11 -0.29; O 157: -1.53 1.64 1.96; Ga 41: -2.61 0.12 1.56; O 75: -2.23 2.15 -4.30; O 126: -1.00 4.48 -3.44; O 159: 0.98 3.20 0.76; Ga 28: 2.66 -0.08 -1.79; O 78: 2.30 -1.44 1.76; O 98: -0.22 -3.31 -0.06; O 73: -3.62 2.87 -1.56; Ga 39: 0.17 4.89 0.00; O 119: 0.39 0.00 3.54; Zn 58: -2.77 -1.41 -1.76; In 11: -0.06 -2.91 -2.27; In 12: 3.62 0.19 1.07; Zn 62: 2.38 1.86 -4.41; In 20: 0.98 5.08 -3.39; Ga 31: -1.94 -3.21 1.06; O 74: 2.73 1.72 2.35", "about_this_form": ["This form is a minimum in r²SCAN, but not in HSE06. Relaxing it in HSE06 in our DFT code led to another structure, with a move of 0.7 Å. All values here, HSE06's included, are at r²SCAN's structure.", "A wider search in r²SCAN has since found a lower form at this site and charge.", "Its H is bonded as at charge +1, and metals nearby trap the two further electrons. Except in Ga-rich films with no In, such forms nearly always lie over their site's form at +1 in HSE06, even with the Fermi level at the conduction edge."], "nuclei": [{"nucleus": "²H of atom 167", "is": "an H on metal", "neighbours_(and_how_many_O_each_metal_has)": "Ga at 1.62 Å (2 O), Zn at 1.75 Å (4 O); nearest O at 2.21 and 2.47 Å", "C_Q_MHz": {"r²SCAN": 0.077, "LAK": 0.079, "HSE06": 0.08}, "η": {"r²SCAN": 0.33, "LAK": 0.33, "HSE06": 0.35}}, {"nucleus": "¹⁷O of atom 112", "is": "the most changed O within 4 Å", "neighbours_(and_how_many_O_each_metal_has)": "Ga at 1.86 Å (5 O), Ga at 2.01 Å (5 O), In at 2.11 Å (5 O); H at 2.21 Å", "from_the_defect_Å": 2.21, "in_the_perfect_film": "Ga at 1.86 Å (4 O), Zn at 1.97 Å (5 O), In at 2.21 Å (6 O)", "moved_from_there_Å": 1.52, "in_the_perfect_film_in_r²SCAN": {"C_Q_MHz": -3.0, "η": 0.57}, "C_Q_MHz": {"r²SCAN": -2.85, "LAK": -2.73, "HSE06": -2.95}, "η": {"r²SCAN": 0.94, "LAK": 0.94, "HSE06": 0.94}}, {"nucleus": "⁷¹Ga of atom 26", "is": "a metal with a share of the trapped electrons", "neighbours": "O at 1.89 and 1.95 Å; H at 1.62 Å; nearest metal In at 2.61 Å", "from_the_defect_Å": 1.59, "in_the_perfect_film": "O at 1.81, 1.85, 1.86 and 1.87 Å; nearest metal Zn at 2.71 Å", "moved_from_there_Å": 0.37, "s_electrons_gained_in_r²SCAN": 0.14, "in_the_perfect_film_in_r²SCAN": {"C_Q_MHz": -12.4, "η": 0.58}, "C_Q_MHz": {"r²SCAN": -23.2, "LAK": -24.7, "HSE06": -23.8}, "η": {"r²SCAN": 0.81, "LAK": 0.77, "HSE06": 0.81}}, {"nucleus": "¹¹⁵In of atom 5", "is": "a metal with a share of the trapped electrons", "neighbours": "O at 2.14, 2.18, 2.30 and 2.32 Å; nearest metal Ga at 2.61 Å", "from_the_defect_Å": 1.52, "in_the_perfect_film": "O at 2.06, 2.10, 2.11, 2.19 and 2.21 Å; nearest metal Ga at 3.01 Å", "moved_from_there_Å": 0.56, "s_electrons_gained_in_r²SCAN": 0.12, "in_the_perfect_film_in_r²SCAN": {"C_Q_MHz": -127, "η": 0.63}, "C_Q_MHz": {"r²SCAN": -272, "LAK": -283, "HSE06": -292}, "η": {"r²SCAN": 0.55, "LAK": 0.52, "HSE06": 0.53}}], "other_atoms_within_4_Å": {"columns": "the atom (and its neighbours), its distance from the defect in Å, C_Q in MHz in the perfect film in r²SCAN, the same here in r²SCAN, LAK and HSE06, and η here in r²SCAN", "rows": ["Zn 56 (4 O and 1 H, was 5 O) 1.75 -23.8 7.3 7.4 7.3 0.58", "O 148 (InGa2Zn) 2.47 -2.04 1.81 1.84 1.82 0.85", "O 79 (InGa2Zn) 2.58 3.52 2.75 2.57 2.89 0.52", "Ga 27 (5 O, was 4 O) 2.59 -19.3 30.2 30.5 31.2 0.62", "O 95 (Ga2Zn) 2.73 6.09 4.13 3.80 4.33 0.42", "O 128 (InGa2Zn) 2.75 2.96 2.63 2.48 2.76 0.49", "O 86 (InGaZn) 2.80 -3.99 4.11 3.82 -4.24 0.98", "O 114 (InGa2) 2.81 2.82 3.35 3.17 3.49 0.88", "In 6 (5 O, was 6 O) 2.81 131 311 309 327 0.22", "O 163 (In2Ga2, was In2Ga) 2.93 4.18 3.22 3.00 3.45 0.09", "O 157 (In2Ga) 2.98 5.27 5.67 5.29 5.93 0.43", "Ga 41 (5 O) 3.04 9.1 9.6 9.7 10.1 0.65", "O 75 (In3) 3.11 5.36 5.12 4.66 5.36 0.80", "O 126 (In3) 3.11 4.62 4.87 4.39 5.18 0.35", "O 159 (InGa2Zn) 3.19 -2.45 -2.04 -1.89 -2.17 0.52", "Ga 28 (5 O, was 4 O) 3.21 20.0 12.7 12.7 13.1 0.42", "O 78 (InGaZn2) 3.23 2.26 -2.38 -2.33 -2.41 0.88", "O 98 (In2GaZn) 3.32 0.80 1.24 1.10 1.39 0.55", "O 73 (In2Ga) 3.38 5.42 4.86 4.54 5.09 0.40", "Ga 39 (6 O) 3.54 -6.5 6.8 6.8 7.0 0.55", "O 119 (In3Ga) 3.56 -1.73 -2.30 -2.17 -2.39 0.85", "Zn 58 (4 O) 3.57 27.3 22.1 22.5 22.6 0.68", "In 11 (6 O) 3.69 -109 -107 -107 -113 0.35", "In 12 (5 O) 3.78 -253 248 245 263 0.68", "Zn 62 (4 O) 3.81 -17.6 -27.8 -28.0 -29.5 0.24", "In 20 (5 O) 3.81 292 272 268 288 0.41", "Ga 31 (6 O) 3.90 13.6 11.7 12.0 12.1 0.58", "O 74 (In2Zn2) 3.99 -1.96 2.17 2.11 2.21 0.09"]}, "run_times": ["r²SCAN ground state, with core levels and field gradients, in VASP, 2 runs (168 atoms): 1,073 to 1,881 s each on 16 vCPUs (AMD EPYC, Intel Xeon).", "LAK ground state, with core levels and field gradients, in VASP (168 atoms): 862 s on 16 vCPUs (AMD EPYC).", "HSE06 ground state, with core levels and field gradients, in VASP (168 atoms): 2,850 s on 16 vCPUs (AMD EPYC)."]}